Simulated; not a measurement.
{"series": "Capture at the levels of Mg_C–v_C in diamond", "what_changes": "the charge", "about": "These values are gathered from the members' own records, and the series may have further members that aren't given here. A pair of members is compared in the methods that have both. The methods disagree on it if two put it in opposite orders, each by more than any stated margin, and it's otherwise too close to tell if one is within that margin. Signs are counted likewise. A percentage is null where the mean size is within the margin. Agreement between methods doesn't show that they're right.", "quantities": [{"quantity": "the level above the valence band, in eV", "methods_and_checks": ["DFT, in supercells of 120 to 224 sites, with the screened hybrid HSE06, r²SCAN with 1/ε∞ of exact exchange (DD-r²SCAN), the middle-range hybrid HISS and plain r²SCAN. Each has its own band edges and its own curves, along the line between the two charges' minima. A small v is a vacancy. HSE06's levels passed their lab check, missing 55 measured ones, mostly in Si, Ge and GaN, by 0.13 eV on average (10% of the gap), while HISS's and r²SCAN's failed it. HSE06's differences within a host missed by 0.14 eV, nearly their own mean size, its only three in oxides were about 0.4 eV too shallow, and no gate oxide or silicon nitride was checked."], "members": [{"member": "(+1/0)", "note": "Its own record has further notes.", "HSE06": 0.37, "DD-r²SCAN": 0.45, "HISS": 0.57, "r²SCAN": 0.06}, {"member": "(0/-1)", "note": "Its own record has further notes.", "HSE06": 2.38, "DD-r²SCAN": 2.52, "HISS": 2.74, "r²SCAN": 1.86}, {"member": "(-1/-2)", "note": "Its own record has further notes.", "HSE06": 3.08, "DD-r²SCAN": 3.26, "HISS": 3.52, "r²SCAN": 2.51}, {"member": "(-2/-3)", "note": "Its own record has further notes.", "HSE06": 4.26, "DD-r²SCAN": 4.35, "HISS": 4.55, "r²SCAN": 3.79}], "agreement": {"margin": 0.03, "all methods": {"on_each_member's_sign": {"agree": 4, "disagree": 0}, "on_each_pair's_order": {"agree": 6, "disagree": 0}}, "DD-r²SCAN against HSE06": {"on_each_member's_sign": {"agree": 4, "disagree": 0}, "on_each_pair's_order": {"agree": 6, "disagree": 0}, "mean_difference": 0.122, "mean_absolute_difference_as_percent_of_the_mean_size": 4.9, "mean_absolute_difference_in_changes_between_members_as_percent_of_their_mean_size": 2.8}, "HISS against HSE06": {"on_each_member's_sign": {"agree": 4, "disagree": 0}, "on_each_pair's_order": {"agree": 6, "disagree": 0}, "mean_difference": 0.323, "mean_absolute_difference_as_percent_of_the_mean_size": 12.8, "mean_absolute_difference_in_changes_between_members_as_percent_of_their_mean_size": 6.4}, "r²SCAN against HSE06": {"on_each_member's_sign": {"agree": 4, "disagree": 0}, "on_each_pair's_order": {"agree": 6, "disagree": 0}, "mean_difference": -0.467, "mean_absolute_difference_as_percent_of_the_mean_size": 18.5, "mean_absolute_difference_in_changes_between_members_as_percent_of_their_mean_size": 6.7}}}, {"quantity": "the mean of the two charges' relaxation energies, in eV", "methods_and_checks": ["DFT, in supercells of 120 to 224 sites, with the screened hybrid HSE06, r²SCAN with 1/ε∞ of exact exchange (DD-r²SCAN), the middle-range hybrid HISS and plain r²SCAN. Each has its own band edges and its own curves, along the line between the two charges' minima. A small v is a vacancy. These missed their lab check: 20 in HSE06, mostly in GaN, were too large by 0.17 eV on average (53% of their mean), as an offset and not a factor, though changes within a host were good to 28%."], "members": [{"member": "(+1/0)", "note": "Its own record has further notes.", "HSE06": 0.13, "DD-r²SCAN": 0.13, "HISS": 0.15, "r²SCAN": 0.09}, {"member": "(0/-1)", "note": "Its own record has further notes.", "HSE06": 0.14, "DD-r²SCAN": 0.17, "HISS": 0.21, "r²SCAN": 0.1}, {"member": "(-1/-2)", "note": "Its own record has further notes.", "HSE06": 0.11, "DD-r²SCAN": 0.12, "HISS": 0.2, "r²SCAN": 0.09}, {"member": "(-2/-3)", "note": "Its own record has further notes.", "HSE06": 0.04, "DD-r²SCAN": 0.05, "HISS": 0.13, "r²SCAN": 0.02}], "agreement": {"margin": 0.03, "all methods": {"on_each_member's_sign": {"agree": 3, "disagree": 0, "too_close_to_tell": 1}, "on_each_pair's_order": {"agree": 2, "disagree": 0, "too_close_to_tell": 4}}, "DD-r²SCAN against HSE06": {"on_each_member's_sign": {"agree": 4, "disagree": 0}, "on_each_pair's_order": {"agree": 3, "disagree": 0, "too_close_to_tell": 3}, "mean_difference": 0.0125, "mean_absolute_difference_as_percent_of_the_mean_size": 11.9, "mean_absolute_difference_in_changes_between_members_as_percent_of_their_mean_size": 28.1}, "HISS against HSE06": {"on_each_member's_sign": {"agree": 4, "disagree": 0}, "on_each_pair's_order": {"agree": 2, "disagree": 0, "too_close_to_tell": 4}, "mean_difference": 0.0675, "mean_absolute_difference_as_percent_of_the_mean_size": 64.3, "mean_absolute_difference_in_changes_between_members_as_percent_of_their_mean_size": 71.9}, "r²SCAN against HSE06": {"on_each_member's_sign": {"agree": 3, "disagree": 0, "too_close_to_tell": 1}, "on_each_pair's_order": {"agree": 3, "disagree": 0, "too_close_to_tell": 3}, "mean_difference": -0.03, "mean_absolute_difference_as_percent_of_the_mean_size": 28.6, "mean_absolute_difference_in_changes_between_members_as_percent_of_their_mean_size": 25.0}}}]}